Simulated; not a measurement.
{"material": "I-4 Ni₃P(110) on Pm-3m TmTl(110)", "family": "joints between two conductors", "design": {"substrate": "TmTl", "film": "Ni3P", "fit": 1}, "method": "One abrupt interface between two stoichiometric slabs in vacuum, at 0 K, with the film strained to the substrate. Indices are on the axes of each space group's standard setting. Each crystal was relaxed beforehand in r²SCAN+rVV10 in VASP. The learned potential PET-MAD ranked its faces and endings, and with D3 chose the arrangement, and but for magnetic metals and some other magnets set the film's thinning and inner displacements and each slab's far face, which DFT holds as they are. r²SCAN+rVV10 in our DFT code (PAW, 480 eV, dipole correction) relaxed up to 6 Å on each side of the interface, and the same atoms of each slab alone, for up to three pairs of endings. The values are those of the pair with the highest work of separation less the cost of its two cuts, which is the potential's less what the bare slabs gain in DFT.", "check_against_measurements": {"summary": "The works were compared with published values for 30 pairs. The 6 pairs of solid elements, whose values rest on estimated surface energies, were 0.27 J/m² off (root mean square), but the 24 of a metal on a carbide, nitride or boride, mostly measured as liquid drops and then raised by 28% (the median by which the solid metals' calculated surface energies exceed their liquids' measured surface tensions), were 1.3 J/m² too high on average, and their differences hardly beat predicting none (1.15 against 1.26 J/m²). The work functions of 41 faces, nearly all of elements, were 0.31 eV off, and 0.11 eV too low on average. Works between other compounds, and the distance, are unchecked. About a fifth of the library was added after this comparison: most of its magnets, ordered alloys and semimetals, every crystal of over 24 atoms, and those with Pr, Nd or a noble gas.", "properties": {"work of separation": {"bar": "missed, with an error in a change of 1.18 J/m², against a bar of 0.45 and 1.44 for predicting no change", "least_change_taken_as_resolved": "1.45 J/m²"}, "contact potential": {"bar": "missed, with an error in a change of 0.41 eV, against a bar of 0.30 and 0.82 for predicting no change", "least_change_taken_as_resolved": "0.45 eV"}}}, "known_limit": "Where our DFT code holds a lanthanide's 4f shell in the core, it uses pslibrary's PAW files with an added f projector. That projector was set by agreement with VASP, so a repeat in VASP isn't wholly independent.", "warnings": ["The 4f electrons of Tm are held in the core, as for a trivalent atom, by pslibrary's PAW files with an added f projector that was set by agreement with VASP.", "Nothing tests how far the two crystals would react in time, or whether this interface could be grown. Other faces, endings or oxygen contents can give very different values."], "substrate": {"formula": "TmTl", "space_group": "Pm-3m", "lattice_lengths_A": [3.707, 3.707, 3.707], "face": "(110)", "cells_in_the_ending": 1, "outer_planes_before_relaxing": "TmTl, TmTl at 2.6 Å", "on_the_relaxed_bare_face": "each element's outermost atom lies at a depth of 0.0 Å for Tl and 0.2 Å for Tm", "bare_work_function_eV": 3.89}, "film": {"formula": "Ni3P", "space_group": "I-4", "lattice_lengths_A": [8.844, 8.844, 4.317], "face": "(110)", "cells_in_the_ending": 1, "outer_planes_before_relaxing": "Ni₂, NiP at 0.4 Å, P at 1.0 Å, Ni at 1.3 Å", "on_the_relaxed_bare_face": "each element's outermost atom lies at a depth of 0.0 Å for Ni and 0.1 Å for P", "note": "The lattice lengths are the unstrained crystal's, and the bare levels the strained film's.", "bare_work_function_eV": 4.87}, "fit": "3 cells of Ni₃P(110) on 4 of TmTl(110), with [1-11] along [1-11], in 77.7 Å² and 136 atoms; the film is strained by −0.8% and −3.2% in the plane and +2.4% along its normal", "values": {"work_of_separation_J_per_m2": 2.65, "shortest_distance_across_A": 2.61, "contact_potential_eV": 0.98}, "standard_errors": {}, "definitions": {"work_of_separation_J_per_m2": "The energy to part the interface into two relaxed slabs, with the film still strained.", "shortest_distance_across_A": "The shortest distance between an atom of the substrate and one of the film.", "contact_potential_eV": "The film's work function less the substrate's, on the bare faces that join."}, "search": ["the learned potential PET-MAD, with D3's dispersion, relaxed 32 placings, and has a work of separation of 2.69 J/m² for this one", "TmTl ends, before relaxing and in one cell of its face, in TmTl, TmTl at 2.6 Å", "Ni₃P ends, before relaxing and in one cell of its face, in Ni₂, NiP at 0.4 Å, P at 1.0 Å, Ni at 1.3 Å", "the potential has no spin, and was given Y in place of Tm"], "other_endings": [], "bonding": "shortest distance across 2.61 Å (Ni–Tm, the film's atom first); contacts within 1.17 times their covalent radii and 0.7 Å of both atoms' shortest: Ni–Tm 18.0 per nm² at 2.61–3.23 Å, Ni–Tl 10.3 per nm² at 2.68–3.11 Å, P–Tm 6.4 per nm² at 2.79–3.29 Å", "structure": {"cell_A": [[3.707, 5.243, 0.0], [-11.122, 5.243, 0.0], [0.0, 0.0, 38.4]], "symbols": "Tm Tl Tm Tl Tm Tl Tm Tl Tm Tl Tm Tl Tm Tl Tm Tl Tm Tl Tm Tl Tm Tl Tm Tl Tm Tl Tm Tl Tm Tl Tm Tl Tm Tl Tm Tl Tm Tl Tm Tl Ni Ni P Ni P Ni Ni Ni Ni Ni Ni P Ni P Ni Ni Ni Ni P Ni P Ni Ni Ni Ni Ni Ni P Ni P Ni Ni Ni Ni P Ni P Ni Ni Ni Ni Ni Ni P Ni P Ni Ni Ni Ni P Ni P Ni Ni Ni Ni Ni Ni P Ni P Ni Ni Ni Ni P Ni P Ni Ni Ni Ni Ni Ni P Ni P Ni Ni Ni Ni P Ni P Ni Ni Ni Ni Ni Ni P Ni P Ni Ni", "substrate_atoms": 40, "positions_from_the_learned_potential_A": [[-7.42, 5.25, 7.13], [-5.57, 7.87, 7.03], [-7.42, 7.87, 9.86], [-5.56, 5.25, 9.84], [-7.41, 5.24, 12.53], [-5.56, 7.86, 12.53], [-7.47, 7.7, 15.18], [-5.37, 5.28, 15.42], [-7.68, 4.83, 18.21], [-5.95, 7.61, 17.74], [-3.72, 5.25, 7.13], [-5.57, 2.63, 7.03], [-3.71, 7.87, 9.86], [-1.86, 5.25, 9.84], [-3.71, 5.24, 12.53], [-5.56, 2.62, 12.53], [-3.61, 7.95, 15.2], [-1.88, 5.26, 15.36], [-3.51, 5.92, 18.43], [-5.18, 2.93, 17.75], [-0.01, 0.01, 7.13], [1.85, 2.63, 7.03], [-0.0, 2.63, 9.86], [-9.27, 5.25, 9.84], [0.0, 0.0, 12.53], [1.85, 2.62, 12.53], [-0.01, 2.62, 15.34], [-9.31, 5.15, 15.23], [3.51, 5.13, 17.83], [1.7, 2.42, 18.08], [-0.01, 5.25, 7.13], [-1.86, 2.63, 7.03], [-3.71, 2.63, 9.86], [1.85, 5.25, 9.84], [0.0, 5.24, 12.53], [-1.85, 2.62, 12.53], [-3.6, 2.58, 15.17], [1.84, 5.16, 15.18], [0.07, 5.34, 18.11], [-1.86, 2.89, 17.97], [-7.6, 4.59, 31.37], [-6.36, 9.29, 31.27], [-9.33, 6.01, 31.2], [-7.52, 7.14, 31.01], [-5.91, 5.7, 30.62], [-5.08, 7.69, 30.18], [-6.73, 3.88, 29.22], [-8.93, 4.91, 29.18], [-7.11, 8.79, 28.79], [-6.85, 6.37, 28.67], [-4.81, 7.89, 27.8], [-8.79, 6.21, 27.47], [-7.23, 4.67, 26.85], [-5.54, 6.09, 26.89], [-5.9, 9.65, 26.52], [-7.25, 7.51, 26.49], [-8.88, 6.34, 25.15], [-5.16, 7.54, 25.15], [-8.11, 4.27, 24.74], [-6.19, 5.38, 24.76], [-7.13, 7.37, 24.17], [-6.35, 9.41, 23.84], [-7.93, 5.62, 22.95], [-3.96, 8.39, 22.84], [-5.83, 7.06, 22.46], [-8.12, 8.12, 22.39], [-5.99, 9.66, 21.48], [-7.54, 4.48, 21.06], [-8.4, 6.47, 20.47], [-6.77, 7.87, 20.62], [-4.71, 7.95, 20.13], [-5.94, 5.78, 20.15], [1.05, 2.84, 31.37], [-1.42, 2.3, 31.27], [-0.68, 4.26, 31.2], [1.13, 5.39, 31.01], [2.74, 3.95, 30.62], [-0.13, 0.7, 30.18], [-9.21, 7.37, 29.22], [-0.28, 3.16, 29.18], [-2.17, 1.8, 28.79], [1.8, 4.63, 28.67], [0.13, 0.9, 27.8], [-0.14, 4.46, 27.47], [1.42, 2.92, 26.85], [-8.01, 9.58, 26.89], [-0.96, 2.66, 26.52], [1.4, 5.76, 26.49], [-0.25, 4.62, 25.15], [-0.23, 0.56, 25.15], [0.53, 2.52, 24.78], [2.46, 3.64, 24.78], [1.52, 5.63, 24.13], [-1.4, 2.44, 23.84], [0.71, 3.84, 23.02], [-10.16, 6.59, 22.92], [2.77, 5.29, 22.38], [0.57, 6.43, 22.35], [-1.11, 2.58, 21.45], [1.06, 2.67, 21.18], [0.24, 4.66, 20.71], [1.91, 6.05, 20.36], [0.33, 0.84, 20.28], [2.58, 3.92, 20.17], [-1.42, 6.34, 31.37], [-3.89, 5.79, 31.27], [-3.16, 7.76, 31.2], [-5.05, 3.64, 31.01], [-3.44, 2.21, 30.62], [-2.61, 4.19, 30.18], [-0.55, 5.62, 29.22], [-2.75, 6.65, 29.18], [-4.64, 5.3, 28.79], [-4.38, 2.88, 28.67], [-2.34, 4.4, 27.8], [-2.61, 7.95, 27.47], [-1.05, 6.41, 26.85], [-3.07, 2.59, 26.89], [-3.43, 6.16, 26.52], [-4.78, 4.02, 26.49], [-2.69, 8.09, 25.12], [-2.7, 4.07, 25.14], [-1.93, 6.02, 24.7], [-3.73, 1.9, 24.75], [-4.66, 3.88, 24.15], [-3.87, 5.93, 23.8], [-1.76, 7.38, 22.89], [-1.45, 4.92, 22.8], [-3.33, 3.58, 22.46], [-5.63, 4.63, 22.34], [-3.54, 6.22, 21.42], [-1.4, 6.25, 20.99], [-5.97, 3.01, 20.32], [-4.26, 4.33, 20.62], [-2.13, 4.38, 20.21], [-3.51, 2.25, 20.12]], "relaxed_positions_A": [[-7.42, 5.25, 7.13], [-5.57, 7.87, 7.03], [-7.42, 7.87, 9.86], [-5.56, 5.25, 9.84], [-7.41, 5.24, 12.53], [-5.56, 7.86, 12.53], [-7.5, 7.76, 15.13], [-5.43, 5.29, 15.3], [-7.55, 4.83, 18.13], [-5.86, 7.64, 17.57], [-3.72, 5.25, 7.13], [-5.57, 2.63, 7.03], [-3.71, 7.87, 9.86], [-1.86, 5.25, 9.84], [-3.71, 5.24, 12.53], [-5.56, 2.62, 12.53], [-3.59, 7.91, 15.16], [-1.8, 5.25, 15.26], [-3.51, 5.89, 18.39], [-5.17, 2.83, 17.62], [-0.01, 0.01, 7.13], [1.85, 2.63, 7.03], [-0.0, 2.63, 9.86], [-9.27, 5.25, 9.84], [0.0, 0.0, 12.53], [1.85, 2.62, 12.53], [0.0, 2.6, 15.31], [-9.3, 5.15, 15.17], [3.62, 5.13, 17.85], [1.82, 2.39, 17.93], [-0.01, 5.25, 7.13], [-1.86, 2.63, 7.03], [-3.71, 2.63, 9.86], [1.85, 5.25, 9.84], [0.0, 5.24, 12.53], [-1.85, 2.62, 12.53], [-3.58, 2.64, 15.11], [1.83, 5.19, 15.17], [0.11, 5.28, 18.07], [-1.85, 2.88, 17.86], [-7.61, 4.6, 31.32], [-6.38, 9.3, 31.21], [-9.35, 6.02, 31.14], [-7.54, 7.15, 30.95], [-5.92, 5.71, 30.56], [-5.1, 7.7, 30.13], [-6.75, 3.88, 29.17], [-8.95, 4.91, 29.13], [-7.13, 8.8, 28.74], [-6.86, 6.38, 28.62], [-4.83, 7.9, 27.75], [-8.81, 6.21, 27.42], [-7.25, 4.67, 26.8], [-5.56, 6.09, 26.84], [-5.92, 9.66, 26.46], [-7.27, 7.52, 26.44], [-8.9, 6.34, 25.08], [-5.19, 7.55, 25.08], [-8.13, 4.26, 24.66], [-6.23, 5.39, 24.69], [-7.16, 7.38, 24.09], [-6.38, 9.42, 23.76], [-7.96, 5.62, 22.86], [-3.98, 8.4, 22.75], [-5.86, 7.05, 22.38], [-8.14, 8.12, 22.29], [-6.01, 9.64, 21.41], [-7.56, 4.48, 20.95], [-8.43, 6.46, 20.35], [-6.8, 7.85, 20.52], [-4.74, 7.97, 19.99], [-5.92, 5.77, 20.05], [1.04, 2.85, 31.32], [-1.43, 2.31, 31.21], [-0.7, 4.27, 31.14], [1.11, 5.4, 30.95], [2.73, 3.96, 30.56], [-0.15, 0.71, 30.13], [-9.22, 7.38, 29.17], [-0.3, 3.17, 29.13], [-2.18, 1.81, 28.74], [1.79, 4.63, 28.62], [0.11, 0.91, 27.75], [-0.16, 4.47, 27.42], [1.4, 2.92, 26.8], [-8.03, 9.59, 26.84], [-0.98, 2.67, 26.46], [1.38, 5.77, 26.44], [-0.27, 4.62, 25.08], [-0.26, 0.56, 25.08], [0.51, 2.52, 24.71], [2.43, 3.64, 24.7], [1.49, 5.64, 24.06], [-1.42, 2.45, 23.76], [0.69, 3.85, 22.94], [-10.18, 6.6, 22.83], [2.74, 5.28, 22.31], [0.56, 6.46, 22.24], [-1.12, 2.6, 21.37], [1.04, 2.68, 21.07], [0.21, 4.68, 20.62], [1.89, 6.06, 20.28], [0.3, 0.83, 20.25], [2.57, 3.93, 20.05], [-1.43, 6.35, 31.32], [-3.91, 5.8, 31.21], [-3.17, 7.77, 31.14], [-5.07, 3.65, 30.95], [-3.45, 2.21, 30.56], [-2.62, 4.2, 30.13], [-0.57, 5.63, 29.17], [-2.77, 6.66, 29.13], [-4.66, 5.3, 28.74], [-4.39, 2.88, 28.62], [-2.36, 4.4, 27.75], [-2.63, 7.96, 27.42], [-1.07, 6.42, 26.8], [-3.09, 2.6, 26.84], [-3.45, 6.16, 26.46], [-4.8, 4.02, 26.44], [-2.72, 8.09, 25.05], [-2.73, 4.07, 25.08], [-1.96, 6.03, 24.64], [-3.76, 1.9, 24.68], [-4.69, 3.9, 24.09], [-3.89, 5.94, 23.71], [-1.77, 7.39, 22.82], [-1.47, 4.94, 22.72], [-3.35, 3.59, 22.42], [-5.65, 4.63, 22.24], [-3.55, 6.25, 21.31], [-1.41, 6.27, 20.89], [-5.98, 3.04, 20.18], [-4.26, 4.31, 20.57], [-2.15, 4.39, 20.11], [-3.53, 2.23, 19.98]], "largest_force_eV_per_A": 0.029}, "run_times": ["structure search with the learned potential PET-MAD and D3 (136 atoms): 174 s on 16 vCPUs (AMD EPYC).", "r²SCAN+rVV10 relaxation of a slab in our DFT code, 3 runs (40 to 136 atoms): 234 to 492 s each on 16 vCPUs (AMD EPYC, Intel Xeon).", "r²SCAN+rVV10 single point of a slab in our DFT code (136 atoms): 556 s on 60 vCPUs (Intel Xeon).", "r²SCAN+rVV10 single point of a slab in our DFT code, 2 runs (40 to 96 atoms): 54 to 255 s each on 16 vCPUs (AMD EPYC, Intel Xeon)."]}